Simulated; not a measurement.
{"formula": "SrGeO4H2", "space_group": "I-42d", "property": "phonon spectrum", "method": {"name": "harmonic phonons by finite displacements in r²SCAN", "program": "Our DFT code for the forces and phonopy 4.13 for the interpolation, with our own scripts for the force constants and sums", "known_error": "In our tests of r²SCAN, 11 of 136 crystals with a measured structure had an imaginary mode, and in 7 crystals whose lowest mode was at 20i to 73i cm⁻¹, VASP's lay within 9 cm⁻¹ of it."}, "notes": ["The force constants are from frozen waves at 4 distinct wavevectors, on a superlattice that is at least 12 Å across.", "The LO–TO splitting is from Born charges and ε∞ found by perturbation theory in our DFT code with r²SCAN.", "The optical frequencies at Γ are without the shift of the longitudinal modes.", "The zone's boundary is listed only where a wave doubles the cell.", "The dispersion's lines are in the reciprocal axes of the conventional cell, and run from Γ up to the wave that doubles the primitive cell. A point with * is interpolated, which is least sure for the lowest branches, and can make a real mode imaginary. At ζ = 0 the longitudinal modes have their shift for that direction.", "A negative frequency is an imaginary one.", "Wavevectors q are in the reciprocal axes of the conventional cell.", "The remaining notes are on the crystal's structure and ground state.", "A real form can lie above another if it is made at high pressure or temperature. DFT can also misrank two forms, as r²SCAN puts rutile above anatase, and hcp Co above bcc.", "The gap in r²SCAN is typically 20 to 30% too narrow, by our tests."], "caution": "Some of these results are doubtful; see the notes after them.", "values": {"has_imaginary_modes": true, "most_imaginary_frequency_cm-1": -832, "most_imaginary_at": "q = (0, 0, 1)", "highest_frequency_cm-1": 1422, "optical_frequencies_at_gamma_cm-1": [-790, -790, -704, 116, 116, 124, 153, 153, 166, 166, 173, 177, 190, 242, 242, 257, 280, 302, 302, 338, 339, 339, 374, 393, 448, 595, 600, 600, 610, 752, 758, 758, 767, 784, 784, 787, 787, 1338, 1348, 1365, 1365, 1402, 1410, 1415, 1415], "highest_longitudinal_frequency_at_gamma_cm-1": 1418, "frequencies_at_zone_boundary_cm-1": {"q = (0, 0, 1)": [-832, -832, 63, 63, 81, 81, 120, 120, 132, 132, 152, 152, 196, 196, 215, 215, 248, 248, 273, 273, 288, 288, 351, 351, 353, 353, 430, 430, 609, 609, 667, 667, 735, 735, 746, 746, 782, 782, 905, 905, 1344, 1344, 1363, 1363, 1408, 1408, 1422, 1422], "q = (1/2, 0, 1/2)": [-794, -668, -470, -176, 76, 81, 112, 120, 127, 135, 153, 154, 169, 171, 189, 214, 232, 259, 271, 279, 290, 300, 325, 341, 369, 394, 412, 511, 602, 608, 631, 656, 721, 732, 758, 770, 786, 800, 800, 861, 1352, 1352, 1358, 1365, 1408, 1409, 1411, 1414], "q = (1/2, 1/2, 0)": [-765, -765, -181, -181, 83, 83, 117, 117, 130, 130, 148, 148, 168, 168, 201, 201, 220, 220, 272, 272, 326, 326, 337, 337, 389, 389, 463, 463, 608, 608, 666, 666, 720, 720, 771, 771, 784, 784, 915, 915, 1342, 1342, 1372, 1372, 1407, 1407, 1415, 1415]}, "dispersion_cm-1": {"(ζ, 0, 0)": {"ζ = 0": [-790, -704, -143, 0, 0, 0, 116, 116, 124, 153, 164, 166, 173, 177, 190, 198, 242, 257, 280, 288, 302, 333, 338, 339, 374, 393, 448, 568, 595, 600, 610, 646, 752, 758, 762, 767, 784, 787, 787, 1073, 1338, 1348, 1365, 1377, 1402, 1410, 1415, 1418], "ζ = 1/2*": [-810, -758, -143, -98, 46, 63, 109, 119, 120, 137, 155, 163, 165, 183, 193, 204, 216, 257, 261, 292, 297, 321, 335, 352, 366, 387, 440, 493, 608, 612, 645, 665, 721, 744, 764, 771, 774, 788, 836, 1005, 1340, 1346, 1368, 1370, 1405, 1409, 1418, 1420], "ζ = 1": [-832, -832, 63, 63, 81, 81, 120, 120, 132, 132, 152, 152, 196, 196, 215, 215, 248, 248, 273, 273, 288, 288, 351, 351, 353, 353, 430, 430, 609, 609, 667, 667, 735, 735, 746, 746, 782, 782, 905, 905, 1344, 1344, 1363, 1363, 1408, 1408, 1422, 1422]}, "(ζ, ζ, 0)": {"ζ = 0": [-790, -704, -143, 0, 0, 0, 116, 116, 124, 153, 164, 166, 173, 177, 190, 198, 242, 257, 280, 288, 302, 333, 338, 339, 374, 393, 448, 568, 595, 600, 610, 646, 752, 758, 762, 767, 784, 787, 787, 1073, 1338, 1348, 1365, 1377, 1402, 1410, 1415, 1418], "ζ = 1/4*": [-784, -730, -155, -116, 46, 60, 88, 115, 122, 127, 153, 156, 174, 179, 192, 196, 234, 244, 261, 304, 313, 315, 332, 346, 377, 394, 447, 522, 607, 609, 630, 655, 727, 748, 772, 774, 783, 783, 824, 1024, 1339, 1346, 1368, 1375, 1404, 1409, 1415, 1417], "ζ = 1/2": [-765, -765, -181, -181, 83, 83, 117, 117, 130, 130, 148, 148, 168, 168, 201, 201, 220, 220, 272, 272, 326, 326, 337, 337, 389, 389, 463, 463, 608, 608, 666, 666, 720, 720, 771, 771, 784, 784, 915, 915, 1342, 1342, 1372, 1372, 1407, 1407, 1415, 1415]}, "(0, 0, ζ)": {"ζ = 0": [-790, -790, -698, 0, 0, 0, 116, 116, 124, 153, 153, 166, 166, 173, 177, 242, 242, 257, 273, 300, 302, 302, 338, 339, 339, 374, 398, 448, 595, 600, 600, 610, 752, 758, 758, 767, 784, 784, 787, 829, 1338, 1361, 1365, 1365, 1402, 1410, 1415, 1415], "ζ = 1/2*": [-811, -811, -539, -59, 71, 71, 93, 93, 130, 131, 153, 153, 181, 181, 235, 238, 238, 244, 264, 288, 288, 293, 305, 345, 345, 391, 394, 550, 602, 602, 615, 665, 732, 757, 757, 760, 775, 775, 803, 859, 1348, 1354, 1354, 1365, 1407, 1412, 1412, 1414], "ζ = 1": [-832, -832, 63, 63, 81, 81, 120, 120, 132, 132, 152, 152, 196, 196, 215, 215, 248, 248, 273, 273, 288, 288, 351, 351, 353, 353, 430, 430, 609, 609, 667, 667, 735, 735, 746, 746, 782, 782, 905, 905, 1344, 1344, 1363, 1363, 1408, 1408, 1422, 1422]}}, "density_of_states": {"bin_width_cm-1": 100, "percent_of_modes": [5, 18, 11, 11, 3, 1, 8, 13, 3, 1, 0, 0, 0, 8, 8], "percent_imaginary": 8.2}, "mean_frequency_cm-1": null, "zero_point_energy_meV_per_atom": null, "vibrational_entropy_J_per_K_mol_atoms": null, "isochoric_heat_capacity_J_per_K_mol_atoms": null}, "structure": {"cell": {"a": 7.329, "c": 6.723}, "sites": [["Sr", "4a", 0, 0, 0], ["Ge", "4b", 0, 0, 0.5], ["O", "16e", 0.0871, 0.172, 0.3438], ["H", "8d", 0.6747, 0.25, 0.125]], "relaxed_in": "r²SCAN", "starting_structure": "a calculated one from the Materials Project"}, "ground_state": {"method": "r²SCAN", "program": "our DFT code", "energy_above_hull_meV_per_atom": 16, "magnetic_order": "none"}, "notes_on_the_results": {"notes": ["There are imaginary modes at 4 of the 4 wavevectors that were calculated. The lowest calculated mode is 832i cm⁻¹ at the zone-boundary point q = (0, 0, 1). It has 84% of its kinetic energy on H and 11% on O, and moves the atoms mostly perpendicular to c. H moves furthest. So the crystal would distort at 0 K, unless zero-point motion prevents it. Heat can make such a structure stable, which harmonic phonons can't show.", "The sums over the modes don't count as values, since they need every mode to be real. With every imaginary mode, which is 8.2% of all, taken as a real one of the same size, the sums over the zone give a mean frequency of 574 cm⁻¹, a zero-point energy of 106.7 meV per atom, and at 298 K an entropy of 15.5 and a heat capacity of 15.0 J/(K·mol of atoms). The lowest gap in the spectrum runs from 568 to 595 cm⁻¹.", "The remaining notes are on the crystal's structure and ground state.", "The crystal lies 16 meV per atom above another structure of this formula, one from our own calculations in space group Cc."]}, "run_times": {"this_property": ["Our DFT code, r²SCAN single point, 15 runs (16 atoms, 4×4×4 k-mesh): 13 to 17 s each on 4 vCPUs (AMD EPYC), summing to 3.6 min.", "Our DFT code, r²SCAN single point, 43 runs (32 atoms, 32 k-points): 7 to 14 s each on 16 vCPUs (AMD EPYC), summing to 7.1 min.", "Our DFT code, r²SCAN DFPT permittivity and Born charges with their ground state (16 atoms, 4×4×4 k-mesh, further k-points of its own for the field's response): 14 s on 4 vCPUs (Intel Xeon 6975P-C).", "phonopy, phonon spectrum and thermal properties from given force constants (16 atoms): 5 s on 4 vCPUs (AMD EPYC).", "phonopy, phonon density of states from given force constants (16 atoms): 3 s on 4 vCPUs (AMD EPYC).", "phonopy, phonon dispersion from given force constants (16 atoms): 2 s on 4 vCPUs (AMD EPYC).", "Together these used 2.2 vCPU-hours."]}}